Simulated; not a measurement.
{"title": "C₂H₅* → H* + C₂H₄(g), at two neighbouring atoms of a step's edge (Si–C₂H₅ and Si–H) on otherwise H-covered 4H-SiC(000-1) with bilayer steps", "sort": "β-hydride elimination", "process": "epitaxy on 4H-SiC from the vapour, or its doping, pretreatment or contamination", "equation": "C₂H₅* → H* + C₂H₄(g)", "surface": "H-covered 4H-SiC(000-1) with bilayer steps: the face that ends in C, with a strip of the top bilayer, four zigzag chains wide, that runs along ⟨11-20⟩ and repeats every eight. The slab is two atomic layers thinner between the strips. The site is at the edge that ends in atoms with one dangling bond each. At the other edge, a top atom of Si is bonded to the lower terrace, and one of C bears two H. The terraces are far narrower than an off-axis wafer's, and only one of the polytype's two sorts of bilayer is on top. Each dangling bond bears H, except at the reacting site. The site is two neighbouring atoms of a step's edge (Si and Si), of which the first bears C₂H₅ and the second H. In the equation, * marks a group on the surface.", "series": [{"series": "β-hydride elimination, as the face changes (reaction: C₂H₅* → H* + C₂H₄(g); crystal: 4H-SiC; cover of the other sites: H; other atom's group: H)", "what_changes": "the face", "here": "(000-1) with bilayer steps, at two neighbouring atoms of a step's edge (Si–C₂H₅ and Si–H)"}], "method": {"slab": "The slab has 6 atomic layers, and was built at the bulk's r²SCAN+rVV10 lattice constants. Its lowest two layers are held, as is the underside's ending of H. The top's reconstruction and cover were chosen, and weren't tested against others. For this record DFT relaxed all but the 96 held atoms of the slab's 238 (Si₈₀C₈₂H₇₆), in a periodic cell of 12.30 by 21.30 Å at 90° (2.62 nm²) that is 25 Å high.", "dft": "Plane-wave PAW DFT in our DFT code, with a cutoff of 510 eV (around which the plane waves fade out), the single k-point (0.25, 0.25), Gaussian smearing of 0.02 eV and a dipole correction. Each gas is one molecule in a box, at the same cutoff. Structures were converged on r²SCAN+rVV10's own forces, to 0.03 eV/Å unless a doubt says otherwise, by our optimiser, in which a learned potential only chooses the next point. Each energy is then a single point with a search for lower electronic states, magnetic ones included. The values in HSE06-D3(BJ), rev-vdW-DF2, RPBE and ωB97M-V are such single points on r²SCAN+rVV10's structures, and not those methods' own minima or saddles. RPBE has no dispersion term, so can put a state that dispersion binds, as it does a large adsorbed molecule, far too high.", "search": "Paths were searched with the potential PET-MAD (PET-MAD-S 1.6, learned from r²SCAN without spin), with D3(BJ) added. From 1 choice of reacting atoms it relaxed 102 poses with the bonds half made, tried to climb from 9 of them to saddles, and drove the bonds from 10 other starts, and found 11 paths, repeats included. One of the lowest paths was then tried in DFT. Each saddle has a negative curvature in DFT, and was followed down on both sides. A lower path, or another reaction altogether, may exist.", "clusters": "A value “on a cluster” is the slab's in ωB97M-V, plus the named method's less ωB97M-V's on C5H14Si, which is cut from each structure around the reacting atoms, with H on its 7 cut bonds. A gas is its own cluster. Those runs are our DFT code's, all-electron and scalar-relativistic, with the functionals in x2c-TZVPPall with added diffuse functions, and with no counterpoise correction. CCSD(T) is on restricted Hartree–Fock orbitals, with a frozen core and frozen natural orbitals, in x2c-TZVPPall, and MP2 adds the step to x2c-QZVPPall with diffuse functions, without extrapolating. Whatever the cluster leaves out, such as most of a molecule's binding by dispersion, stays the hybrid's. As a test of the cut, the change from r²SCAN+rVV10 to ωB97M-V in the barrier differs by 0.07 eV between cluster and slab, or 2% of that value.", "zero_point_terms": "They are harmonic, from the vibrations of 13 atoms at and around the reacting bonds, with all the others held. Each is for r²SCAN+rVV10's own states, and needn't suit a method whose value is between others.", "warnings": "The optimiser's points go through the program's interface for dynamics, which can warn of a trajectory's energy whenever the search jumps to an unrelated structure. A real change of electronic state at a given structure shows against its single point, and is then listed as a doubt."}, "known_errors": ["Too few measurements were found to check this sort of step. Against 2 barriers to ethylene's leaving from ethyl groups on Si(001), with and without Ge, with zero-point terms added and the lowest of our mechanisms for each, r²SCAN+rVV10 was off by 0.06 eV on average (3% of their mean size), and too high in 1. On the same structures the error was 0.17 eV (9%) in HSE06-D3(BJ), 0.16 eV (8%) in rev-vdW-DF2, 0.59 eV (31%) in RPBE. Both references rest on desorption peaks with an assumed prefactor, and are uncertain by about 15%.", "In 94 random steps of this kind, a second search with two to four times the tries found a path more than 0.1 eV lower, or one with no barrier, in 6, where barriers averaged 1.0 eV. Six slower ones hadn't ended, and neither search can find a mechanism that wasn't among its routes.", "On our structures, mostly of non-metals, VASP's single points repeated 133 of r²SCAN+rVV10's barriers to 0.008 eV on average (1% of their mean size), and 159 reaction energies to 0.012 eV (1%). A finer k-mesh moved such values by under 0.01 eV on average (under 1%), and by 0.17 eV at most.", "Energies are electronic ones, extrapolated to no smearing, with no zero-point, thermal or entropy terms and no spin–orbit coupling. They hold for this slab and coverage, and the slab's size wasn't varied for this case."], "reacting_bonds": {"site_and_mechanism": "the group's β H atom goes to the Si atom that bore the alkyl", "bonds_to_form": ["H235–Si19"], "bonds_to_break": ["C233–H235", "Si19–C232"], "bonds_free_to_break_or_stay": ["Si19–C233"]}, "outcome": "One saddle was found on the path.", "values": [{"quantity": "barrier", "definition": "The energy of the saddle less that of the surface before the step.", "eV": {"r²SCAN+rVV10": 3.33, "CCSD(T) on a cluster": 3.62, "HSE06-D3(BJ)": 3.41, "rev-vdW-DF2": 3.2, "RPBE": 3.16, "ωB97M-V": 3.54}, "agreement": "The slab's 4 methods with dispersion span 0.34 eV, or 10% of r²SCAN+rVV10's value.", "zero_point_term_to_add_eV": {"r²SCAN+rVV10": -0.15}}, {"quantity": "reverse barrier", "definition": "The energy of the saddle less that of the path's end.", "eV": {"r²SCAN+rVV10": 2.25, "CCSD(T) on a cluster": 2.63, "HSE06-D3(BJ)": 2.25, "rev-vdW-DF2": 2.25, "RPBE": 2.61, "ωB97M-V": 2.5}, "agreement": "The slab's 4 methods with dispersion span 0.25 eV, or 11% of r²SCAN+rVV10's value.", "zero_point_term_to_add_eV": {"r²SCAN+rVV10": 0.0}}, {"quantity": "reaction energy", "definition": "The energy of the products apart less that of the surface before the step. It's negative where the step releases energy. The surface after was relaxed from this path's end, and may not be in its lowest form.", "eV": {"r²SCAN+rVV10": 1.23, "CCSD(T) on a cluster": 1.16, "HSE06-D3(BJ)": 1.35, "rev-vdW-DF2": 1.09, "RPBE": 0.5, "ωB97M-V": 1.21}, "agreement": "The slab's 4 methods with dispersion agree on the sign, and span 0.26 eV, or 21% of r²SCAN+rVV10's value. RPBE, without dispersion, has the same sign as r²SCAN+rVV10.", "zero_point_term_to_add_eV": {"r²SCAN+rVV10": -0.18}}, {"quantity": "reaction energy before anything leaves", "definition": "The energy of the path's end less that of the surface before the step.", "eV": {"r²SCAN+rVV10": 1.08, "CCSD(T) on a cluster": 0.99, "HSE06-D3(BJ)": 1.16, "rev-vdW-DF2": 0.95, "RPBE": 0.55, "ωB97M-V": 1.04}, "agreement": "The slab's 4 methods with dispersion agree on the sign, and span 0.21 eV, or 19% of r²SCAN+rVV10's value. RPBE, without dispersion, has the same sign as r²SCAN+rVV10.", "zero_point_term_to_add_eV": {"r²SCAN+rVV10": -0.15}}, {"quantity": "desorption energy of what leaves", "definition": "The energy of the products apart less that of the path's end. It includes the surface's relaxation afterwards, and no barrier to it was searched for.", "eV": {"r²SCAN+rVV10": 0.15, "CCSD(T) on a cluster": 0.17, "HSE06-D3(BJ)": 0.19, "rev-vdW-DF2": 0.14, "RPBE": -0.05, "ωB97M-V": 0.17}, "agreement": "The slab's 4 methods with dispersion agree on the sign, and span 0.05 eV, or 33% of r²SCAN+rVV10's value. RPBE, without dispersion, has the opposite sign to r²SCAN+rVV10.", "zero_point_term_to_add_eV": {"r²SCAN+rVV10": -0.03}}], "rate_constants": {"about": "log₁₀ of rates in s⁻¹ over one saddle at one site, by harmonic transition-state theory. Each takes its method's energies, and r²SCAN+rVV10's quantum vibrations of the atoms that the zero-point terms cover, with those under 50 cm⁻¹ raised to that. The spread is that of the methods with dispersion. It isn't the whole error, since tunnelling, other paths, anharmonic motion and the other atoms' entropy are left out. None is given where a barrier is too low for the theory, or from a molecule that the method binds by under 3kT. They haven't been checked against measurements, and aren't rates of growth or etching.", "tables": [{"of": "From the surface before the step over the saddle.", "rates": [{"celsius": 1100, "log10_per_second": {"r²SCAN+rVV10": 1.8, "CCSD(T) on a cluster": 0.7, "HSE06-D3(BJ)": 1.5, "rev-vdW-DF2": 2.3, "RPBE": 2.4, "ωB97M-V": 1.0}, "spread_in_decades": 1.6}, {"celsius": 1350, "log10_per_second": {"r²SCAN+rVV10": 3.6, "CCSD(T) on a cluster": 2.7, "HSE06-D3(BJ)": 3.4, "rev-vdW-DF2": 4.0, "RPBE": 4.2, "ωB97M-V": 3.0}, "spread_in_decades": 1.3}, {"celsius": 1600, "log10_per_second": {"r²SCAN+rVV10": 5.0, "CCSD(T) on a cluster": 4.2, "HSE06-D3(BJ)": 4.8, "rev-vdW-DF2": 5.3, "RPBE": 5.4, "ωB97M-V": 4.4}, "spread_in_decades": 1.1}]}]}, "states": {"about": "All of these are r²SCAN+rVV10's, unless a key names another method. An atom's number is its place in the cell, and a bonded neighbour is any atom within about 1.3 times the sum of the covalent radii, which at a saddle can be a mere contact. Energies count from the surface before the step, with any arriving gas far away. An imaginary wavenumber is from DFT's curvature along a direction that the optimiser's model gave, so its size is a lower limit. Stiff vibrations are the harmonic ones above 1300 cm⁻¹, of the atoms around the reacting bonds alone. A slab's gap and edges are those of the whole thin slab at its k-points, surface states and underside included, so they aren't the material's own. Those points omit Γ, so they can overstate even the slab's gap, and serve only to compare states. Where a molecule has no bound empty level, its LUMO is a state of its box. The dipole is the whole cell's, and is positive where its positive end is on top.", "in_order": [{"state": "the surface before the step", "is": "a minimum", "energy_eV": 0.0, "lengths_Å": {"H235–Si19": 3.56, "C233–H235": 1.09, "Si19–C232": 1.92, "Si19–C233": 3.15}, "bonded_neighbours_Å": {"Si19": "C3 1.87, C2 1.88, C47 1.91, C232 1.92", "C232": "H238 1.09, H237 1.10, C233 1.53, Si19 1.92", "C233": "H235 1.09, H236 1.09, H234 1.09, C232 1.53", "H235": "C233 1.09"}, "bader_charges_e": {"Si19": 2.87, "C232": -0.68, "C233": 0.05, "H235": -0.02}, "gap_eV": {"r²SCAN+rVV10": 3.28, "HSE06-D3(BJ)": 3.89}, "band_edges_from_the_vacuum_eV": {"r²SCAN+rVV10": {"highest_filled": -4.51, "lowest_empty": -1.22}, "HSE06-D3(BJ)": {"highest_filled": -4.91, "lowest_empty": -1.02}}, "dipole_e_Å": 2.54}, {"state": "the path's start", "is": "a minimum", "energy_eV": 0.0, "lengths_Å": {"H235–Si19": 3.56, "C233–H235": 1.09, "Si19–C232": 1.92, "Si19–C233": 3.15}}, {"state": "the saddle", "is": "a saddle", "energy_eV": 3.33, "lengths_Å": {"H235–Si19": 1.63, "C233–H235": 1.35, "Si19–C232": 2.33, "Si19–C233": 2.33}, "angles_deg": {"C233–H235–Si19": 102, "C232–Si19–H235": 70, "C233–Si19–H235": 35}, "imaginary_wavenumber_per_cm": 713, "bonded_neighbours_Å": {"Si19": "H235 1.63, C3 1.85, C2 1.85, C47 2.02, C232 2.33, C233 2.33", "C232": "H238 1.08, H237 1.08, C233 1.43, Si19 2.33", "C233": "H234 1.09, H236 1.09, H235 1.35, C232 1.43, Si19 2.33", "H235": "C233 1.35, Si19 1.63"}, "bader_charges_e": {"Si19": 2.83, "C232": -0.3, "C233": -0.06, "H235": -0.43}, "gap_eV": {"r²SCAN+rVV10": 2.58, "HSE06-D3(BJ)": 3.19}, "dipole_e_Å": 2.39}, {"state": "the path's end", "is": "a minimum", "energy_eV": 1.08, "lengths_Å": {"H235–Si19": 1.5, "C233–H235": 3.02, "Si19–C232": 4.38, "Si19–C233": 3.73}, "bonded_neighbours_Å": {"Si19": "H235 1.50, C3 1.87, C2 1.87, C47 1.88", "C232": "H237 1.08, H238 1.08, C233 1.33", "C233": "H234 1.08, H236 1.08, C232 1.33", "H235": "Si19 1.50"}, "bader_charges_e": {"Si19": 2.88, "C232": -0.04, "C233": -0.03, "H235": -0.71}, "gap_eV": {"r²SCAN+rVV10": 3.29, "HSE06-D3(BJ)": 3.9}, "dipole_e_Å": 2.5}, {"state": "the surface after the step", "is": "a minimum", "lengths_Å": {"H235–Si19": 1.5}, "stiff_vibrations_per_cm": [2132, 3006, 3008], "bonded_neighbours_Å": {"Si19": "H235 1.50, C3 1.87, C2 1.87, C47 1.88", "H235": "Si19 1.50"}, "bader_charges_e": {"Si19": 2.88, "H235": -0.71}, "gap_eV": {"r²SCAN+rVV10": 3.29, "HSE06-D3(BJ)": 3.9}, "band_edges_from_the_vacuum_eV": {"r²SCAN+rVV10": {"highest_filled": -4.54, "lowest_empty": -1.25}, "HSE06-D3(BJ)": {"highest_filled": -4.94, "lowest_empty": -1.04}}, "dipole_e_Å": 2.49}, {"state": "the leaving gas", "is": "a molecule of C₂H₄", "stiff_vibrations_per_cm": [1383, 1472, 1684, 3123, 3138, 3196, 3224], "bonded_neighbours_Å": {"C232": "H237 1.08, H238 1.08, C233 1.32", "C233": "H236 1.08, H234 1.08, C232 1.32"}, "bader_charges_e": {"C232": -0.03, "C233": -0.03}, "homo_lumo_gap_eV": {"r²SCAN+rVV10": 6.24, "HSE06-D3(BJ)": 7.1}}]}, "structures": {"about": "Positions in Å of the reacting groups and the atoms that hold them, with the vacuum along +z. The slab is periodic in its plane, so two bonded atoms may be printed a cell apart. The minima and saddles are r²SCAN+rVV10's.", "the path's start": "C2 4.61 9.73 13.13; C3 7.70 9.75 13.12; Si19 6.16 8.83 12.58; C47 6.15 8.85 10.67; C232 6.34 7.29 13.72; C233 5.53 6.00 13.83; H234 4.46 6.18 13.84; H235 5.76 5.31 13.02; H236 5.79 5.49 14.76; H237 7.40 7.02 13.68; H238 6.25 7.83 14.67", "the saddle": "C2 4.57 9.74 13.13; C3 7.73 9.74 13.13; Si19 6.15 8.88 12.72; C47 6.15 8.89 10.70; C232 6.15 7.91 14.84; C233 6.15 6.86 13.88; H234 5.24 6.27 13.75; H235 6.15 7.25 12.59; H236 7.06 6.26 13.75; H237 7.07 8.07 15.40; H238 5.24 8.07 15.40", "the path's end": "C2 4.61 9.74 13.12; C3 7.69 9.74 13.12; Si19 6.15 8.87 12.51; C47 6.15 8.87 10.63; C232 6.15 8.65 16.88; C233 6.15 7.64 16.03; H234 5.23 7.21 15.66; H235 6.15 7.46 13.02; H236 7.08 7.21 15.66; H237 7.07 9.09 17.25; H238 5.23 9.09 17.25"}, "run_times": ["relaxations with the learned potential PET-MAD and D3(BJ) (238 atoms): 130 s on 8 vCPUs (AMD EPYC).", "search for the step's paths with the learned potential PET-MAD and D3(BJ) (238 atoms): 4,837 s on 16 vCPUs (Intel Xeon).", "r²SCAN+rVV10 relaxation in our DFT code, with the learned potential PET-MAD choosing the steps, 2 runs (232 to 238 atoms): 115 to 116 s each on 16 vCPUs (Intel Xeon).", "r²SCAN+rVV10 single point in our DFT code, with a search for lower electronic states, 5 runs (232 to 238 atoms): 190 to 350 s each on 16 vCPUs (AMD EPYC).", "r²SCAN+rVV10 search for saddles and their ends in our DFT code, with the learned potential PET-MAD choosing the steps (238 atoms): 3,370 s on 16 vCPUs (AMD EPYC).", "r²SCAN+rVV10 relaxation of a molecule in our DFT code, with the learned potential PET-MAD choosing the steps (6 atoms): 27 s on 8 vCPUs (AMD EPYC).", "r²SCAN+rVV10 single point of a molecule in our DFT code, with a search for lower electronic states (6 atoms): 37 s on 8 vCPUs (AMD EPYC).", "rev-vdW-DF2 single point of a molecule in our DFT code, with a search for lower electronic states (6 atoms): 17 s on 8 vCPUs (Intel Xeon).", "RPBE single point of a molecule in our DFT code, with a search for lower electronic states (6 atoms): 14 s on 8 vCPUs (AMD EPYC).", "HSE06-D3(BJ) single point of a molecule in our DFT code, with a search for lower electronic states (6 atoms): 28 s on 8 vCPUs (AMD EPYC).", "ωB97M-V single point of a molecule in our DFT code, with a search for lower electronic states (6 atoms): 62 s on 8 vCPUs (AMD EPYC).", "rev-vdW-DF2 single point in our DFT code, with a search for lower electronic states (238 atoms): 128 s on 16 vCPUs (AMD EPYC).", "RPBE single point in our DFT code, with a search for lower electronic states (238 atoms): 118 s on 16 vCPUs (AMD EPYC).", "HSE06-D3(BJ) single point in our DFT code, with a search for lower electronic states (238 atoms): 27 s on one H200.", "ωB97M-V single point in our DFT code, with a search for lower electronic states (238 atoms): 82 s on one H200.", "rev-vdW-DF2 single points on 3 structures in our DFT code, with a search for lower electronic states (238 atoms): 368 s on 16 vCPUs (AMD EPYC).", "RPBE single points on 3 structures in our DFT code, with a search for lower electronic states (238 atoms): 282 s on 16 vCPUs (AMD EPYC).", "HSE06-D3(BJ) single points on 3 structures in our DFT code, with a search for lower electronic states (238 atoms): 79 s on one H200.", "ωB97M-V single points on 3 structures in our DFT code, with a search for lower electronic states (238 atoms): 253 s on one H200.", "r²SCAN+rVV10 force constants by finite differences in our DFT code, 4 runs (232 to 238 atoms): 1,499 to 2,099 s each on 16 vCPUs (AMD EPYC).", "r²SCAN+rVV10 force constants by finite differences in our DFT code (6 atoms): 110 s on 8 vCPUs (AMD EPYC).", "single points of a molecule or a capped cluster in HSE06-D3(BJ), ωB97M-V, r²SCAN+rVV10, in a triple-zeta basis, in our DFT code, 5 runs (6 to 20 atoms): 10 to 38 s each on 8 vCPUs (Intel Xeon).", "CCSD(T) of a molecule or a capped cluster in a triple-zeta basis, with MP2 in a quadruple-zeta one, in our DFT code, 3 runs (20 atoms): 55 to 83 s each on 16 vCPUs (AMD EPYC).", "CCSD(T) of a molecule or a capped cluster in a triple-zeta basis, with MP2 in a quadruple-zeta one, in our DFT code, 2 runs (6 to 14 atoms): 5 to 104 s each on 8 vCPUs (AMD EPYC, Intel Xeon)."]}